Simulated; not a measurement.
{"formula": "SrEu2SbI3", "space_group": "P4/mmm", "property": "relaxed structure and formation energy", "method": {"name": "r²SCAN+rVV10", "program": "our DFT code"}, "notes": ["A learned potential took the relaxation's first steps, and DFT finished it. No distortion of lower symmetry was looked for, except any that an order of spins or orbitals brings, so the crystal may be unstable against one.", "The hull is built from a list of measured and predicted phases of these elements, in the same method. Most of those were relaxed by a learned potential and then loosely by DFT, which in a few left the potential's cell as it was.", "A label such as I1 counts that element's sites, in the structure's order.", "Our list of phases has no other structure of this formula, so none was compared.", "r²SCAN can make the volume of a compound of divalent Eu 5% too small."], "caution": "Some of these results are doubtful; see the notes after them.", "values": {"formation_energy_eV_per_atom": -1.693, "energy_above_hull_meV_per_atom": 18, "cohesive_energy_eV_per_atom": 3.68, "band_gap_eV": 0.0, "states_at_fermi_level_per_eV_per_atom": 0.013, "unenhanced_sommerfeld_coefficient_mJ_per_K2_per_mol_of_atoms": 0.03, "density_g_per_cm3": 5.27, "volume_Å3_per_atom": 40.22, "magnetic_order": "ferromagnetic", "kind_of_order_is_decided_in_this_method": false, "net_moment_μB_per_formula_unit": 14.0, "formation_energy_with_spin_orbit_eV_per_atom": -1.678, "band_gap_with_spin_orbit_eV": 0.0, "states_at_fermi_level_with_spin_orbit_per_eV_per_atom": null, "dimensions_of_bonding": 3, "is_polar": false, "nearest_neighbours_Å": {"Eu–I": 3.27, "Eu–Sb": 3.27, "Sr–I": 3.27}, "neighbours": {"Sr": "4 I at 3.27 Å and 2 Sb at 3.29 Å", "Eu": "2 Sb at 3.27 Å and 4 I (2 at 3.27 and 2 at 3.29 Å)", "Sb": "4 Eu at 3.27 Å and 2 Sr at 3.29 Å", "I1": "4 Eu at 3.27 Å", "I2": "2 Sr at 3.27 Å and 2 Eu at 3.29 Å"}, "lowest_mixture_of_other_formulas": [{"formula": "Eu3SbI3", "space_group": "I4_132", "share_of_atoms": 0.667, "formation_energy_eV_per_atom": -1.686, "structure_is_by_analogy": true}, {"formula": "Sr3SbI3", "space_group": "I4_132", "share_of_atoms": 0.333, "formation_energy_eV_per_atom": -1.76, "structure_is_from": "the Materials Project"}], "energy_above_that_mixture_meV_per_atom": 18}, "structure": {"cell": {"a": 6.545, "c": 6.572}, "sites": [["Sr", "1a", 0, 0, 0], ["Eu", "2e", 0, 0.5, 0.5], ["Sb", "1b", 0, 0, 0.5], ["I", "1d", 0.5, 0.5, 0.5], ["I", "2f", 0, 0.5, 0]], "relaxed_in": "r²SCAN+rVV10", "before_relaxation": {"source": "a calculated one from the Open Quantum Materials Database", "space_group": "P4/mmm", "cell": {"a": 6.595, "c": 6.596}, "sites": [["Sr", "1a", 0, 0, 0], ["Eu", "2e", 0, 0.5, 0.5], ["Sb", "1b", 0, 0, 0.5], ["I", "1d", 0.5, 0.5, 0.5], ["I", "2f", 0, 0.5, 0]]}}, "notes_on_the_results": {"notes": ["The values with spin–orbit coupling rest on a further run, with no atom moved and the spins started along c. All the others leave it out. In our tests on six compounds, our DFT code and VASP differed by 0.01 eV per atom on average in the coupling's effect on the formation energy. The states vary steeply with energy near the Fermi level, so their average can be far from the density at that level itself.", "The states at the Fermi level are averaged over about 0.1 eV. The mesh of k-points doesn't resolve so few, so they and the Sommerfeld coefficient are only rough.", "Another state ties with parallel spins, which are shown by convention.", "Through its 4 I, Sr shares corners with 4 Sr (Sr–I–Sr 180°) and 8 Eu. Through its 4 I, Eu shares corners with 4 Sr and 8 Eu (Eu–I–Eu 90 to 180°). That count leaves out Sb.", "The formation energy is relative to fcc Sr (ferromagnetic in r²SCAN+rVV10, unlike the real metal; the moments lower that metal by about 8 meV per Sr atom), distorted bcc Eu (antiferromagnetic in r²SCAN+rVV10), rhombohedral Sb and solid I₂.", "The magnetic order is undecided, since the lowest states are too close to rank with confidence.", "The gap depends on the order: in r²SCAN+rVV10 and on the same k-points, another state, with opposed spins and no net moment, has a gap of 0.36 eV.", "Any gap is under 0.05 eV, as the valence and conduction bands touch or nearly do. They are at most 0.02 eV apart. r²SCAN puts europium's filled 4f states too high, which often closes a gap, and then makes its magnetic order unreliable. In that functional the crystal's electrons nearly fill whole bands, so the real one may well be a semiconductor.", "With spin–orbit coupling it has no gap, as the valence and conduction bands, of both spins together, touch.", "r²SCAN+rVV10 can choose the wrong magnetic order in a metal."], "on_the_method": {"known_error": "On compounds with a large volume per atom in our tests, it missed measured formation enthalpies by 0.06 eV per atom and volumes by 1.7% on average. Its competing phases and elements may have used any of our builds. Put on one zero, their energies agreed within 0.13 meV per atom in nine of ten, but about one magnetic run in fifty ended in another state."}}, "run_times": {"relaxation_and_ground_state": ["The learned potential PET-OMat, first guess at the structure, which DFT may not use (7 atoms): 8 s on 4 vCPUs (AMD EPYC).", "Our DFT code, r²SCAN+rVV10 single point, 6 runs (7 atoms, spin-polarised): from 8 s (36 k-points) to 35 s (192 k-points, light settings) on 4 vCPUs, summing to 2.6 min.", "Our DFT code, r²SCAN+rVV10 single point, 6 runs (spin-polarised, light settings): from 6 s (14 atoms, 75 k-points) to 31 s (28 atoms, 48 k-points) on 16 vCPUs, summing to 80 s.", "Our DFT code, r²SCAN+rVV10 relaxation, 4 runs (spin-polarised): from 8 s (7 atoms, 128 k-points, 4 steps) to 39 s (28 atoms, 80 k-points, 3 steps) on 16 vCPUs (AMD EPYC), summing to 83 s.", "Our DFT code, r²SCAN+rVV10 single point with band energies, 3 runs (7 atoms, 320 k-points, spin-polarised): from 10 s (bands at 3 k-points) to 38 s (bands at 270 k-points) on 16 vCPUs, summing to 73 s.", "Our DFT code, r²SCAN+rVV10 single point with density of states (7 atoms, 5×5×5 k-mesh, 10×10×10 k-mesh for the density of states, spin-polarised): 45 s on 16 vCPUs (Intel Xeon).", "Our DFT code, r²SCAN+rVV10+SOC single point with density of states (7 atoms, 5×5×5 k-mesh, 10×10×10 k-mesh for the density of states): 1.9 min on 16 vCPUs (AMD EPYC).", "Our DFT code, r²SCAN+rVV10+SOC single point with band energies (7 atoms, 5×5×5 k-mesh, bands at 12 k-points): 33 s on 16 vCPUs (Intel Xeon).", "Together these used 2.1 vCPU-hours."]}}